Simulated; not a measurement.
{"material": "amorphous B₀.₅Si₀.₅O₀.₇N₀.₇ on GaN", "family": "amorphous insulators on GaN and silicon carbide", "design": {"channel": "GaN", "host": "Si", "guest": "B", "share": 0.5, "nitrogen": 0.5}, "what": "one periodic stack of amorphous B₀.₅Si₀.₅O₀.₇N₀.₇ and GaN(0001), with two interfaces", "formula": "Ga120B30H18N166O45Si30", "method": "Quenched from the melt with the learned potential PET-MAD, and partly relaxed in r²SCAN with the channel's inner planes held. The barriers use this stack's line-up, HSE06 edges for the channel, and dielectric-dependent PBE0 edges for the vibrating glass. The channel is two mirrored halves, whose backs are capped with hydrogen and face each other across a gap.", "check_against_measurements": {"summary": "Barriers for holes were compared with 18 photoemission values from three groups, mostly of simple oxides on GaN. A change of insulator within one group's values was 0.63 eV off, against 1.03 eV for predicting no change, but among the metal oxides alone it was hardly better than predicting no change. Barriers for electrons failed the same check (1.6 eV off, no better than no change), and oxynitrides, the interface's own dipole and the other properties are unchecked.", "properties": {"barrier for holes": {"bar": "missed, with an error in a change of 0.63 eV, where 0.5 was allowed and predicting no change gives 1.03", "least_change_taken_as_resolved": "0.65 eV"}}, "failed": {"barrier for electrons": "an error in a change of 1.63 eV, against a bar of 0.50 and 1.60 for predicting no change"}}, "known_limit": "Against 12 measured cases on GaN and SiC, ten of this method's conduction edges were within about 0.8 eV, as often high as low. MgO's was about 3 eV too low, and that of an oxide of Al and Ti 1.5 eV too high. So a change in the barrier for electrons between insulators was no better than predicting none.", "caveats": ["By our own rule, a cell is partly crystallised if its cations' strongest Bragg peak is over half a perfect crystal's. Glassy ones have 0.15 to 0.4 of it, and some lie between.", "The hybrid's gaps of these glasses can miss those of real films by about 2 eV either way. Silica's is 9.9 eV against a measured 8.9 (Afanas'ev and Stesmans, 2000), and MgO's barriers on GaN are 2.3 eV for holes and 0.1 for electrons, against a measured 1.2 and 2.8 (Supardan and colleagues, 2019)."], "against_photoemission": "This very pair wasn't compared. In the check's SiO₂ on GaN, the barrier for holes is within 0.1 eV of the median of 2 series of measurements (whose values span 1.2 eV). In the check's Si₃N₄ on GaN, the barrier for holes is 0.53 eV above one group's measured value. Nitrogen moves the valence edge, and this design may miss by another amount.", "quench_ps": 13.8, "partly_crystallised": false, "strongest_bragg_peak_of_the_cations": 0.111, "barriers_ev": {"electrons": null, "holes": null}, "r2scan_gap_at_one_k_point_ev": 0.167, "largest_force_left_ev_angstrom": 0.126, "structure_from_learned_potential": {"lattice_angstrom": [[9.567, 5.524, 0.0], [-9.567, 5.524, 0.0], [0.0, 0.0, 47.376]], "sites_fractional": [["Ga", 0.0083, 0.5101, 0.5898], ["Ga", 0.1687, 0.8341, 0.5899], ["Ga", 0.9981, 0.9942, 0.5925], ["Ga", 0.17, 0.3356, 0.59], ["Ga", 0.3403, 0.6596, 0.5928], ["Ga", 0.3243, 0.162, 0.5939], ["Ga", 0.5069, 0.4957, 0.5933], ["Ga", 0.6737, 0.8343, 0.5893], ["Ga", 0.4958, 0.9882, 0.5945], ["Ga", 0.6735, 0.3288, 0.5932], ["Ga", 0.8354, 0.665, 0.5886], ["Ga", 0.842, 0.1733, 0.5936], ["N", 0.1801, 0.6712, 0.5781], ["N", 0.3376, 0.0019, 0.5799], ["N", 0.1614, 0.1636, 0.578], ["N", 0.3428, 0.4977, 0.5785], ["N", 0.5034, 0.8291, 0.579], ["N", 0.501, 0.3262, 0.581], ["N", 0.6687, 0.665, 0.5777], ["N", 0.8364, 0.0044, 0.5791], ["N", 0.6653, 0.1576, 0.5811], ["N", 0.8341, 0.498, 0.5769], ["N", 0.9999, 0.8319, 0.5768], ["N", 0.0038, 0.3394, 0.5775], ["Ga", 0.1687, 0.667, 0.5369], ["Ga", 0.3348, 0.0013, 0.5379], ["Ga", 0.166, 0.1661, 0.5372], ["Ga", 0.3349, 0.5001, 0.5373], ["Ga", 0.4998, 0.8329, 0.5374], ["Ga", 0.5, 0.3321, 0.5384], ["Ga", 0.6663, 0.6658, 0.5366], ["Ga", 0.8347, 0.0017, 0.5374], ["Ga", 0.6665, 0.1651, 0.5385], ["Ga", 0.8331, 0.4992, 0.5364], ["Ga", 0.9999, 0.8337, 0.5363], ["Ga", 0.0001, 0.3337, 0.5369], ["N", 0.0, 0.5, 0.5239], ["N", 0.1667, 0.8333, 0.5239], ["N", 0.0, 0.0, 0.5239], ["N", 0.1667, 0.3333, 0.5239], ["N", 0.3333, 0.6667, 0.5239], ["N", 0.3333, 0.1667, 0.5239], ["N", 0.5, 0.5, 0.5239], ["N", 0.6667, 0.8333, 0.5239], ["N", 0.5, 0.0, 0.5239], ["N", 0.6667, 0.3333, 0.5239], ["N", 0.8333, 0.6667, 0.5239], ["N", 0.8333, 0.1667, 0.5239], ["Ga", 0.0, 0.5, 0.4826], ["Ga", 0.1667, 0.8333, 0.4826], ["Ga", 0.0, 0.0, 0.4826], ["Ga", 0.1667, 0.3333, 0.4826], ["Ga", 0.3333, 0.6667, 0.4826], ["Ga", 0.3333, 0.1667, 0.4826], ["Ga", 0.5, 0.5, 0.4826], ["Ga", 0.6667, 0.8333, 0.4826], ["Ga", 0.5, 0.0, 0.4826], ["Ga", 0.6667, 0.3333, 0.4826], ["Ga", 0.8333, 0.6667, 0.4826], ["Ga", 0.8333, 0.1667, 0.4826], ["N", 0.1667, 0.6667, 0.4691], ["N", 0.3333, 1.0, 0.4691], ["N", 0.1667, 0.1667, 0.4691], ["N", 0.3333, 0.5, 0.4691], ["N", 0.5, 0.8333, 0.4691], ["N", 0.5, 0.3333, 0.4691], ["N", 0.6667, 0.6667, 0.4691], ["N", 0.8333, 1.0, 0.4691], ["N", 0.6667, 0.1667, 0.4691], ["N", 0.8333, 0.5, 0.4691], ["N", 0.0, 0.8333, 0.4691], ["N", 1.0, 0.3333, 0.4691], ["Ga", 0.1667, 0.6667, 0.4278], ["Ga", 0.3333, 1.0, 0.4278], ["Ga", 0.1667, 0.1667, 0.4278], ["Ga", 0.3333, 0.5, 0.4278], ["Ga", 0.5, 0.8333, 0.4278], ["Ga", 0.5, 0.3333, 0.4278], ["Ga", 0.6667, 0.6667, 0.4278], ["Ga", 0.8333, 1.0, 0.4278], ["Ga", 0.6667, 0.1667, 0.4278], ["Ga", 0.8333, 0.5, 0.4278], ["Ga", 0.0, 0.8333, 0.4278], ["Ga", 1.0, 0.3333, 0.4278], ["N", 0.0, 0.5, 0.4143], ["N", 0.1667, 0.8333, 0.4143], ["N", 0.0, 0.0, 0.4143], ["N", 0.1667, 0.3333, 0.4143], ["N", 0.3333, 0.6667, 0.4143], ["N", 0.3333, 0.1667, 0.4143], ["N", 0.5, 0.5, 0.4143], ["N", 0.6667, 0.8333, 0.4143], ["N", 0.5, 0.0, 0.4143], ["N", 0.6667, 0.3333, 0.4143], ["N", 0.8333, 0.6667, 0.4143], ["N", 0.8333, 0.1667, 0.4143], ["Ga", 0.0, 0.5, 0.373], ["Ga", 0.1667, 0.8333, 0.373], ["Ga", 0.0, 0.0, 0.373], ["Ga", 0.1667, 0.3333, 0.373], ["Ga", 0.3333, 0.6667, 0.373], ["Ga", 0.3333, 0.1667, 0.373], ["Ga", 0.5, 0.5, 0.373], ["Ga", 0.6667, 0.8333, 0.373], ["Ga", 0.5, 0.0, 0.373], ["Ga", 0.6667, 0.3333, 0.373], ["Ga", 0.8333, 0.6667, 0.373], ["Ga", 0.8333, 0.1667, 0.373], ["N", 0.1667, 0.6667, 0.3594], ["N", 0.3333, 1.0, 0.3594], ["N", 0.1667, 0.1667, 0.3594], ["N", 0.3333, 0.5, 0.3594], ["N", 0.5, 0.8333, 0.3594], ["N", 0.5, 0.3333, 0.3594], ["N", 0.6667, 0.6667, 0.3594], ["N", 0.8333, 1.0, 0.3594], ["N", 0.6667, 0.1667, 0.3594], ["N", 0.8333, 0.5, 0.3594], ["N", 0.0, 0.8333, 0.3594], ["N", 1.0, 0.3333, 0.3594], ["H", 0.3333, 1.0, 0.3379], ["H", 0.1667, 0.1667, 0.3379], ["H", 0.3333, 0.5, 0.3379], ["H", 0.5, 0.8333, 0.3379], ["H", 0.6667, 0.6667, 0.3379], ["H", 0.6667, 0.1667, 0.3379], ["H", 0.8333, 0.5, 0.3379], ["H", 0.0, 0.8333, 0.3379], ["H", 1.0, 0.3333, 0.3379], ["Ga", 0.9914, 0.4862, 0.9987], ["Ga", 0.1673, 0.8332, 0.0065], ["Ga", 0.0039, 0.0039, 0.0022], ["Ga", 0.1747, 0.3377, 0.0005], ["Ga", 0.3346, 0.6691, 0.0002], ["Ga", 0.3403, 0.1737, 0.9985], ["Ga", 0.5025, 0.5091, 0.0033], ["Ga", 0.6688, 0.8416, 0.9996], ["Ga", 0.5001, 0.0043, 0.9988], ["Ga", 0.6673, 0.3329, 0.0001], ["Ga", 0.8325, 0.6678, 0.0004], ["Ga", 0.8278, 0.1588, 0.0005], ["N", 0.1614, 0.6615, 0.0118], ["N", 0.3323, 0.0044, 0.0133], ["N", 0.1742, 0.17, 0.013], ["N", 0.3359, 0.5062, 0.0156], ["N", 0.4992, 0.8381, 0.0127], ["N", 0.5017, 0.3391, 0.0126], ["N", 0.6691, 0.6734, 0.0144], ["N", 0.8364, 0.9997, 0.0147], ["N", 0.6634, 0.1663, 0.0147], ["N", 0.8333, 0.5012, 0.0132], ["N", 0.0009, 0.833, 0.0145], ["N", 0.0012, 0.3267, 0.0134], ["Ga", 0.1657, 0.6638, 0.055], ["Ga", 0.3351, 0.0025, 0.0554], ["Ga", 0.1684, 0.1678, 0.0547], ["Ga", 0.3334, 0.5006, 0.0559], ["Ga", 0.5004, 0.8343, 0.0544], ["Ga", 0.5005, 0.3338, 0.0548], ["Ga", 0.6674, 0.6683, 0.0554], ["Ga", 0.8331, 0.0001, 0.0554], ["Ga", 0.6664, 0.1665, 0.0552], ["Ga", 0.8335, 0.5001, 0.0546], ["Ga", 0.9987, 0.833, 0.0559], ["Ga", 0.0001, 0.3319, 0.0546], ["N", 0.0, 0.5, 0.0683], ["N", 0.1667, 0.8333, 0.0683], ["N", 0.0, 0.0, 0.0683], ["N", 0.1667, 0.3333, 0.0683], ["N", 0.3333, 0.6667, 0.0683], ["N", 0.3333, 0.1667, 0.0683], ["N", 0.5, 0.5, 0.0683], ["N", 0.6667, 0.8333, 0.0683], ["N", 0.5, 0.0, 0.0683], ["N", 0.6667, 0.3333, 0.0683], ["N", 0.8333, 0.6667, 0.0683], ["N", 0.8333, 0.1667, 0.0683], ["Ga", 0.0, 0.5, 0.1096], ["Ga", 0.1667, 0.8333, 0.1096], ["Ga", 0.0, 0.0, 0.1096], ["Ga", 0.1667, 0.3333, 0.1096], ["Ga", 0.3333, 0.6667, 0.1096], ["Ga", 0.3333, 0.1667, 0.1096], ["Ga", 0.5, 0.5, 0.1096], ["Ga", 0.6667, 0.8333, 0.1096], ["Ga", 0.5, 0.0, 0.1096], ["Ga", 0.6667, 0.3333, 0.1096], ["Ga", 0.8333, 0.6667, 0.1096], ["Ga", 0.8333, 0.1667, 0.1096], ["N", 0.1667, 0.6667, 0.1232], ["N", 0.3333, 1.0, 0.1232], ["N", 0.1667, 0.1667, 0.1232], ["N", 0.3333, 0.5, 0.1232], ["N", 0.5, 0.8333, 0.1232], ["N", 0.5, 0.3333, 0.1232], ["N", 0.6667, 0.6667, 0.1232], ["N", 0.8333, 1.0, 0.1232], ["N", 0.6667, 0.1667, 0.1232], ["N", 0.8333, 0.5, 0.1232], ["N", 0.0, 0.8333, 0.1232], ["N", 1.0, 0.3333, 0.1232], ["Ga", 0.1667, 0.6667, 0.1645], ["Ga", 0.3333, 1.0, 0.1645], ["Ga", 0.1667, 0.1667, 0.1645], ["Ga", 0.3333, 0.5, 0.1645], ["Ga", 0.5, 0.8333, 0.1645], ["Ga", 0.5, 0.3333, 0.1645], ["Ga", 0.6667, 0.6667, 0.1645], ["Ga", 0.8333, 1.0, 0.1645], ["Ga", 0.6667, 0.1667, 0.1645], ["Ga", 0.8333, 0.5, 0.1645], ["Ga", 0.0, 0.8333, 0.1645], ["Ga", 1.0, 0.3333, 0.1645], ["N", 0.0, 0.5, 0.178], ["N", 0.1667, 0.8333, 0.178], ["N", 0.0, 0.0, 0.178], ["N", 0.1667, 0.3333, 0.178], ["N", 0.3333, 0.6667, 0.178], ["N", 0.3333, 0.1667, 0.178], ["N", 0.5, 0.5, 0.178], ["N", 0.6667, 0.8333, 0.178], ["N", 0.5, 0.0, 0.178], ["N", 0.6667, 0.3333, 0.178], ["N", 0.8333, 0.6667, 0.178], ["N", 0.8333, 0.1667, 0.178], ["Ga", 0.0, 0.5, 0.2193], ["Ga", 0.1667, 0.8333, 0.2193], ["Ga", 0.0, 0.0, 0.2193], ["Ga", 0.1667, 0.3333, 0.2193], ["Ga", 0.3333, 0.6667, 0.2193], ["Ga", 0.3333, 0.1667, 0.2193], ["Ga", 0.5, 0.5, 0.2193], ["Ga", 0.6667, 0.8333, 0.2193], ["Ga", 0.5, 0.0, 0.2193], ["Ga", 0.6667, 0.3333, 0.2193], ["Ga", 0.8333, 0.6667, 0.2193], ["Ga", 0.8333, 0.1667, 0.2193], ["N", 0.1667, 0.6667, 0.2328], ["N", 0.3333, 1.0, 0.2328], ["N", 0.1667, 0.1667, 0.2328], ["N", 0.3333, 0.5, 0.2328], ["N", 0.5, 0.8333, 0.2328], ["N", 0.5, 0.3333, 0.2328], ["N", 0.6667, 0.6667, 0.2328], ["N", 0.8333, 1.0, 0.2328], ["N", 0.6667, 0.1667, 0.2328], ["N", 0.8333, 0.5, 0.2328], ["N", 0.0, 0.8333, 0.2328], ["N", 1.0, 0.3333, 0.2328], ["H", 0.3333, 1.0, 0.2543], ["H", 0.1667, 0.1667, 0.2543], ["H", 0.3333, 0.5, 0.2543], ["H", 0.5, 0.8333, 0.2543], ["H", 0.6667, 0.6667, 0.2543], ["H", 0.6667, 0.1667, 0.2543], ["H", 0.8333, 0.5, 0.2543], ["H", 0.0, 0.8333, 0.2543], ["H", 1.0, 0.3333, 0.2543], ["Si", 0.4569, 0.3539, 0.8446], ["B", 0.9143, 0.3229, 0.845], ["N", 0.6292, 0.7478, 0.8274], ["O", 0.5782, 0.3879, 0.7241], ["O", 0.1262, 0.8453, 0.7794], ["N", 0.9807, 0.3254, 0.7208], ["N", 0.7527, 0.0155, 0.8084], ["Si", 0.313, 0.3885, 0.8927], ["O", 0.3196, 0.2068, 0.7163], ["N", 0.6787, 0.6668, 0.9131], ["Si", 0.3489, 0.1078, 0.6945], ["B", 0.4162, 0.3817, 0.7895], ["Si", 0.787, 0.2731, 0.9478], ["Si", 0.8144, 0.796, 0.746], ["Si", 0.228, 0.5713, 0.6647], ["O", 0.5806, 0.0957, 0.8239], ["B", 0.8441, 0.6473, 0.8654], ["Si", 0.1517, 0.7156, 0.7839], ["B", 0.125, 0.8589, 0.6871], ["N", 0.5581, 0.9186, 0.848], ["N", 0.7677, 0.8719, 0.7716], ["N", 0.8271, 0.7075, 0.9615], ["N", 0.6952, 0.7627, 0.7195], ["Si", 0.0781, 0.9301, 0.8], ["B", 0.7477, 0.9964, 0.9474], ["O", 0.907, 0.8845, 0.9181], ["O", 0.2563, 0.14, 0.63], ["Si", 0.3493, 0.5152, 0.9508], ["O", 0.4218, 0.0723, 0.9163], ["O", 0.862, 0.7705, 0.876], ["O", 0.801, 0.0221, 0.9189], ["Si", 0.973, 0.851, 0.9486], ["O", 0.3218, 0.6353, 0.9622], ["Si", 0.4389, 0.7664, 0.7627], ["O", 0.2414, 0.8194, 0.902], ["Si", 0.3189, 0.818, 0.7059], ["B", 0.7243, 0.4081, 0.8559], ["O", 0.997, 0.369, 0.8213], ["Si", 0.8953, 0.5595, 0.7566], ["O", 0.176, 0.0043, 0.8921], ["Si", 0.1254, 0.0656, 0.6511], ["Si", 0.8866, 0.3819, 0.6418], ["N", 0.8886, 0.2321, 0.6327], ["Si", 0.7298, 0.0043, 0.7713], ["N", 0.1591, 0.8007, 0.7125], ["N", 0.2268, 0.5037, 0.6985], ["Si", 0.6939, 0.4977, 0.6441], ["O", 0.1791, 0.3742, 0.6282], ["N", 0.3806, 0.6606, 0.6351], ["O", 0.5979, 0.3389, 0.8433], ["Si", 0.9656, 0.508, 0.8208], ["N", 0.0077, 0.7282, 0.6763], ["O", 0.0611, 0.1704, 0.7418], ["Si", 0.6766, 0.7029, 0.949], ["Si", 0.7728, 0.8614, 0.8076], ["N", 0.0103, 0.5451, 0.6298], ["B", 0.3454, 0.5799, 0.7174], ["Si", 0.6838, 0.8649, 0.6932], ["O", 0.0871, 0.1795, 0.6662], ["B", 0.1373, 0.7542, 0.9214], ["O", 0.7052, 0.4815, 0.6781], ["N", 0.9188, 0.2415, 0.869], ["N", 0.5582, 0.5259, 0.6337], ["N", 0.0391, 0.4139, 0.6692], ["B", 0.4883, 0.0052, 0.845], ["B", 0.3881, 0.7985, 0.6459], ["O", 0.8189, 0.9361, 0.6726], ["O", 0.3466, 0.5045, 0.917], ["O", 0.556, 0.387, 0.9236], ["O", 0.4402, 0.9866, 0.9616], ["O", 0.179, 0.9672, 0.8268], ["O", 0.9226, 0.5727, 0.7189], ["O", 0.8186, 0.6574, 0.7538], ["N", 0.7857, 0.273, 0.9126], ["O", 0.8015, 0.3864, 0.754], ["B", 0.2925, 0.0707, 0.8412], ["N", 0.0294, 0.1154, 0.8937], ["B", 0.5802, 0.0666, 0.7035], ["O", 0.9243, 0.6601, 0.8425], ["O", 0.0271, 0.9983, 0.964], ["N", 0.6848, 0.8562, 0.9589], ["O", 0.4815, 0.6543, 0.7765], ["N", 0.4619, 0.4532, 0.8146], ["B", 0.0774, 0.4091, 0.6996], ["O", 0.1258, 0.8236, 0.6271], ["O", 0.1714, 0.3542, 0.8752], ["O", 0.2552, 0.3639, 0.965], ["B", 0.4216, 0.0731, 0.9451], ["N", 0.3025, 0.7503, 0.6713], ["O", 0.9706, 0.9264, 0.7374], ["N", 0.3853, 0.666, 0.83], ["N", 0.314, 0.2039, 0.8426], ["O", 0.2742, 0.2384, 0.9066], ["N", 0.4435, 0.5258, 0.7201], ["Si", 0.6186, 0.3339, 0.696], ["N", 0.9659, 0.9647, 0.6325], ["B", 0.5222, 0.783, 0.8385], ["O", 0.5226, 0.5679, 0.9617], ["N", 0.557, 0.7037, 0.6799], ["Si", 0.4862, 0.6175, 0.81], ["B", 0.0406, 0.0472, 0.7533], ["Si", 0.6082, 0.5001, 0.8974], ["B", 0.9656, 0.2102, 0.7383], ["B", 0.5674, 0.6453, 0.7079], ["N", 0.9455, 0.4128, 0.9607], ["O", 0.4123, 0.1928, 0.9569], ["B", 0.8317, 0.9089, 0.645], ["N", 0.4275, 0.0027, 0.7046], ["O", 0.6918, 0.8178, 0.6309], ["N", 0.887, 0.5734, 0.7967], ["N", 0.6797, 0.2215, 0.7067], ["O", 0.4535, 0.9213, 0.6327], ["Si", 0.8107, 0.2786, 0.7323], ["N", 0.7435, 0.516, 0.8767], ["B", 0.8063, 0.7674, 0.9012], ["O", 0.0639, 0.6028, 0.76], ["N", 0.1885, 0.0005, 0.6781], ["N", 0.1368, 0.6429, 0.8177], ["Si", 0.3115, 0.9793, 0.8915], ["B", 0.0432, 0.2376, 0.8787], ["Si", 0.0026, 0.6885, 0.6418], ["B", 0.5507, 0.3071, 0.9459], ["N", 0.7226, 0.3649, 0.633], ["Si", 0.0476, 0.2805, 0.6485], ["N", 0.8417, 0.3988, 0.8464], ["N", 0.6644, 0.3121, 0.9604], ["N", 0.3757, 0.0128, 0.8578], ["N", 0.3796, 0.3343, 0.7648], ["N", 0.3218, 0.7585, 0.7866], ["B", 0.649, 0.0177, 0.8259], ["O", 0.6364, 0.9785, 0.7004], ["O", 0.8365, 0.6481, 0.6313], ["B", 0.8442, 0.2521, 0.8915], ["N", 0.8236, 0.1464, 0.7503], ["B", 0.2826, 0.6846, 0.8143], ["O", 0.1087, 0.8379, 0.9408], ["B", 0.8929, 0.6813, 0.8143], ["B", 0.02, 0.679, 0.7046], ["Si", 0.4225, 0.3618, 0.7313], ["O", 0.0865, 0.0548, 0.7804], ["B", 0.165, 0.1179, 0.897], ["N", 0.9055, 0.8203, 0.8102], ["B", 0.0032, 0.5128, 0.9407], ["Si", 0.5434, 0.6643, 0.6453], ["N", 0.7718, 0.1211, 0.9621], ["N", 0.0597, 0.611, 0.9226], ["B", 0.9133, 0.0189, 0.9097], ["N", 0.4676, 0.4491, 0.8751], ["O", 0.5653, 0.9298, 0.7618], ["O", 0.4813, 0.231, 0.6769], ["N", 0.3731, 0.7187, 0.7281]]}, "structure_after_r2scan": {"lattice_angstrom": [[9.567, 5.524, 0.0], [-9.567, 5.524, 0.0], [0.0, 0.0, 47.376]], "sites_fractional": [["Ga", 0.0047, 0.5086, 0.5905], ["Ga", 0.1651, 0.8323, 0.5905], ["Ga", 0.9948, 0.9925, 0.593], ["Ga", 0.166, 0.3336, 0.59], ["Ga", 0.3373, 0.6585, 0.5932], ["Ga", 0.32, 0.1602, 0.5942], ["Ga", 0.503, 0.4948, 0.5935], ["Ga", 0.6706, 0.8326, 0.5898], ["Ga", 0.4918, 0.986, 0.5949], ["Ga", 0.6694, 0.3272, 0.5935], ["Ga", 0.8321, 0.6629, 0.5892], ["Ga", 0.8382, 0.1718, 0.5937], ["N", 0.1768, 0.6696, 0.5784], ["N", 0.3339, 0.0002, 0.5799], ["N", 0.158, 0.162, 0.5779], ["N", 0.3392, 0.4964, 0.5784], ["N", 0.5009, 0.8278, 0.5789], ["N", 0.4972, 0.3248, 0.581], ["N", 0.6664, 0.6639, 0.5778], ["N", 0.8332, 0.0028, 0.579], ["N", 0.6617, 0.1563, 0.581], ["N", 0.8309, 0.4965, 0.5769], ["N", 0.9965, 0.8302, 0.577], ["N", 0.0003, 0.3384, 0.5774], ["Ga", 0.1684, 0.6669, 0.5373], ["Ga", 0.3343, 0.001, 0.5382], ["Ga", 0.1654, 0.1658, 0.5374], ["Ga", 0.3346, 0.5, 0.5374], ["Ga", 0.4996, 0.8329, 0.5377], ["Ga", 0.4995, 0.3319, 0.5387], ["Ga", 0.6663, 0.6659, 0.5369], ["Ga", 0.8343, 0.0015, 0.5377], ["Ga", 0.6659, 0.1648, 0.5387], ["Ga", 0.8329, 0.4992, 0.5367], ["Ga", 0.9994, 0.8335, 0.5366], ["Ga", 0.9998, 0.3339, 0.5371], ["N", 0.0, 0.5, 0.5239], ["N", 0.1667, 0.8333, 0.5239], ["N", 0.0, 0.0, 0.5239], ["N", 0.1667, 0.3333, 0.5239], ["N", 0.3333, 0.6667, 0.5239], ["N", 0.3333, 0.1667, 0.5239], ["N", 0.5, 0.5, 0.5239], ["N", 0.6667, 0.8333, 0.5239], ["N", 0.5, 0.0, 0.5239], ["N", 0.6667, 0.3333, 0.5239], ["N", 0.8333, 0.6667, 0.5239], ["N", 0.8333, 0.1667, 0.5239], ["Ga", 0.0, 0.5, 0.4826], ["Ga", 0.1667, 0.8333, 0.4826], ["Ga", 0.0, 0.0, 0.4826], ["Ga", 0.1667, 0.3333, 0.4826], ["Ga", 0.3333, 0.6667, 0.4826], ["Ga", 0.3333, 0.1667, 0.4826], ["Ga", 0.5, 0.5, 0.4826], ["Ga", 0.6667, 0.8333, 0.4826], ["Ga", 0.5, 0.0, 0.4826], ["Ga", 0.6667, 0.3333, 0.4826], ["Ga", 0.8333, 0.6667, 0.4826], ["Ga", 0.8333, 0.1667, 0.4826], ["N", 0.1667, 0.6667, 0.4691], ["N", 0.3333, 1.0, 0.4691], ["N", 0.1667, 0.1667, 0.4691], ["N", 0.3333, 0.5, 0.4691], ["N", 0.5, 0.8333, 0.4691], ["N", 0.5, 0.3333, 0.4691], ["N", 0.6667, 0.6667, 0.4691], ["N", 0.8333, 1.0, 0.4691], ["N", 0.6667, 0.1667, 0.4691], ["N", 0.8333, 0.5, 0.4691], ["N", 0.0, 0.8333, 0.4691], ["N", 1.0, 0.3333, 0.4691], ["Ga", 0.1667, 0.6667, 0.4278], ["Ga", 0.3333, 1.0, 0.4278], ["Ga", 0.1667, 0.1667, 0.4278], ["Ga", 0.3333, 0.5, 0.4278], ["Ga", 0.5, 0.8333, 0.4278], ["Ga", 0.5, 0.3333, 0.4278], ["Ga", 0.6667, 0.6667, 0.4278], ["Ga", 0.8333, 1.0, 0.4278], ["Ga", 0.6667, 0.1667, 0.4278], ["Ga", 0.8333, 0.5, 0.4278], ["Ga", 0.0, 0.8333, 0.4278], ["Ga", 1.0, 0.3333, 0.4278], ["N", 0.0, 0.5, 0.4143], ["N", 0.1667, 0.8333, 0.4143], ["N", 0.0, 0.0, 0.4143], ["N", 0.1667, 0.3333, 0.4143], ["N", 0.3333, 0.6667, 0.4143], ["N", 0.3333, 0.1667, 0.4143], ["N", 0.5, 0.5, 0.4143], ["N", 0.6667, 0.8333, 0.4143], ["N", 0.5, 0.0, 0.4143], ["N", 0.6667, 0.3333, 0.4143], ["N", 0.8333, 0.6667, 0.4143], ["N", 0.8333, 0.1667, 0.4143], ["Ga", 0.0, 0.5, 0.373], ["Ga", 0.1667, 0.8333, 0.373], ["Ga", 0.0, 0.0, 0.373], ["Ga", 0.1667, 0.3333, 0.373], ["Ga", 0.3333, 0.6667, 0.373], ["Ga", 0.3333, 0.1667, 0.373], ["Ga", 0.5, 0.5, 0.373], ["Ga", 0.6667, 0.8333, 0.373], ["Ga", 0.5, 0.0, 0.373], ["Ga", 0.6667, 0.3333, 0.373], ["Ga", 0.8333, 0.6667, 0.373], ["Ga", 0.8333, 0.1667, 0.373], ["N", 0.1667, 0.6667, 0.3594], ["N", 0.3333, 1.0, 0.3594], ["N", 0.1667, 0.1667, 0.3594], ["N", 0.3333, 0.5, 0.3594], ["N", 0.5, 0.8333, 0.3594], ["N", 0.5, 0.3333, 0.3594], ["N", 0.6667, 0.6667, 0.3594], ["N", 0.8333, 1.0, 0.3594], ["N", 0.6667, 0.1667, 0.3594], ["N", 0.8333, 0.5, 0.3594], ["N", 0.0, 0.8333, 0.3594], ["N", 1.0, 0.3333, 0.3594], ["H", 0.3333, 1.0, 0.3379], ["H", 0.1667, 0.1667, 0.3379], ["H", 0.3333, 0.5, 0.3379], ["H", 0.5, 0.8333, 0.3379], ["H", 0.6667, 0.6667, 0.3379], ["H", 0.6667, 0.1667, 0.3379], ["H", 0.8333, 0.5, 0.3379], ["H", 0.0, 0.8333, 0.3379], ["H", 1.0, 0.3333, 0.3379], ["Ga", 0.9914, 0.4877, 0.9979], ["Ga", 0.167, 0.8347, 0.005], ["Ga", 0.0038, 0.0034, 0.0014], ["Ga", 0.1737, 0.3382, 0.0004], ["Ga", 0.3336, 0.6698, 0.0001], ["Ga", 0.3398, 0.1747, 0.9977], ["Ga", 0.5015, 0.5099, 0.0028], ["Ga", 0.6684, 0.8425, 0.9994], ["Ga", 0.4994, 0.005, 0.9984], ["Ga", 0.6667, 0.3329, 0.9994], ["Ga", 0.8312, 0.6683, 1.0], ["Ga", 0.8277, 0.1599, 0.9998], ["N", 0.1607, 0.6627, 0.0119], ["N", 0.3317, 0.0053, 0.0133], ["N", 0.1734, 0.1703, 0.0129], ["N", 0.3355, 0.5068, 0.0156], ["N", 0.4987, 0.8389, 0.0128], ["N", 0.5017, 0.3402, 0.0125], ["N", 0.6681, 0.6741, 0.0144], ["N", 0.8369, 0.0009, 0.0144], ["N", 0.6634, 0.1668, 0.0145], ["N", 0.8328, 0.5015, 0.013], ["N", 0.0004, 0.833, 0.0144], ["N", 0.0005, 0.3281, 0.0132], ["Ga", 0.1654, 0.6643, 0.0546], ["Ga", 0.3347, 0.0023, 0.055], ["Ga", 0.1684, 0.1677, 0.0544], ["Ga", 0.3334, 0.5007, 0.0557], ["Ga", 0.5003, 0.8345, 0.0542], ["Ga", 0.5005, 0.334, 0.0544], ["Ga", 0.6672, 0.6684, 0.0551], ["Ga", 0.8334, 0.0004, 0.055], ["Ga", 0.6662, 0.1665, 0.0548], ["Ga", 0.8333, 0.5, 0.0542], ["Ga", 0.9989, 0.8329, 0.0555], ["Ga", 0.9999, 0.332, 0.0543], ["N", 0.0, 0.5, 0.0683], ["N", 0.1667, 0.8333, 0.0683], ["N", 0.0, 0.0, 0.0683], ["N", 0.1667, 0.3333, 0.0683], ["N", 0.3333, 0.6667, 0.0683], ["N", 0.3333, 0.1667, 0.0683], ["N", 0.5, 0.5, 0.0683], ["N", 0.6667, 0.8333, 0.0683], ["N", 0.5, 0.0, 0.0683], ["N", 0.6667, 0.3333, 0.0683], ["N", 0.8333, 0.6667, 0.0683], ["N", 0.8333, 0.1667, 0.0683], ["Ga", 0.0, 0.5, 0.1096], ["Ga", 0.1667, 0.8333, 0.1096], ["Ga", 0.0, 0.0, 0.1096], ["Ga", 0.1667, 0.3333, 0.1096], ["Ga", 0.3333, 0.6667, 0.1096], ["Ga", 0.3333, 0.1667, 0.1096], ["Ga", 0.5, 0.5, 0.1096], ["Ga", 0.6667, 0.8333, 0.1096], ["Ga", 0.5, 0.0, 0.1096], ["Ga", 0.6667, 0.3333, 0.1096], ["Ga", 0.8333, 0.6667, 0.1096], ["Ga", 0.8333, 0.1667, 0.1096], ["N", 0.1667, 0.6667, 0.1232], ["N", 0.3333, 1.0, 0.1232], ["N", 0.1667, 0.1667, 0.1232], ["N", 0.3333, 0.5, 0.1232], ["N", 0.5, 0.8333, 0.1232], ["N", 0.5, 0.3333, 0.1232], ["N", 0.6667, 0.6667, 0.1232], ["N", 0.8333, 1.0, 0.1232], ["N", 0.6667, 0.1667, 0.1232], ["N", 0.8333, 0.5, 0.1232], ["N", 0.0, 0.8333, 0.1232], ["N", 1.0, 0.3333, 0.1232], ["Ga", 0.1667, 0.6667, 0.1645], ["Ga", 0.3333, 1.0, 0.1645], ["Ga", 0.1667, 0.1667, 0.1645], ["Ga", 0.3333, 0.5, 0.1645], ["Ga", 0.5, 0.8333, 0.1645], ["Ga", 0.5, 0.3333, 0.1645], ["Ga", 0.6667, 0.6667, 0.1645], ["Ga", 0.8333, 1.0, 0.1645], ["Ga", 0.6667, 0.1667, 0.1645], ["Ga", 0.8333, 0.5, 0.1645], ["Ga", 0.0, 0.8333, 0.1645], ["Ga", 1.0, 0.3333, 0.1645], ["N", 0.0, 0.5, 0.178], ["N", 0.1667, 0.8333, 0.178], ["N", 0.0, 0.0, 0.178], ["N", 0.1667, 0.3333, 0.178], ["N", 0.3333, 0.6667, 0.178], ["N", 0.3333, 0.1667, 0.178], ["N", 0.5, 0.5, 0.178], ["N", 0.6667, 0.8333, 0.178], ["N", 0.5, 0.0, 0.178], ["N", 0.6667, 0.3333, 0.178], ["N", 0.8333, 0.6667, 0.178], ["N", 0.8333, 0.1667, 0.178], ["Ga", 0.0, 0.5, 0.2193], ["Ga", 0.1667, 0.8333, 0.2193], ["Ga", 0.0, 0.0, 0.2193], ["Ga", 0.1667, 0.3333, 0.2193], ["Ga", 0.3333, 0.6667, 0.2193], ["Ga", 0.3333, 0.1667, 0.2193], ["Ga", 0.5, 0.5, 0.2193], ["Ga", 0.6667, 0.8333, 0.2193], ["Ga", 0.5, 0.0, 0.2193], ["Ga", 0.6667, 0.3333, 0.2193], ["Ga", 0.8333, 0.6667, 0.2193], ["Ga", 0.8333, 0.1667, 0.2193], ["N", 0.1667, 0.6667, 0.2328], ["N", 0.3333, 1.0, 0.2328], ["N", 0.1667, 0.1667, 0.2328], ["N", 0.3333, 0.5, 0.2328], ["N", 0.5, 0.8333, 0.2328], ["N", 0.5, 0.3333, 0.2328], ["N", 0.6667, 0.6667, 0.2328], ["N", 0.8333, 1.0, 0.2328], ["N", 0.6667, 0.1667, 0.2328], ["N", 0.8333, 0.5, 0.2328], ["N", 0.0, 0.8333, 0.2328], ["N", 1.0, 0.3333, 0.2328], ["H", 0.3333, 1.0, 0.2543], ["H", 0.1667, 0.1667, 0.2543], ["H", 0.3333, 0.5, 0.2543], ["H", 0.5, 0.8333, 0.2543], ["H", 0.6667, 0.6667, 0.2543], ["H", 0.6667, 0.1667, 0.2543], ["H", 0.8333, 0.5, 0.2543], ["H", 0.0, 0.8333, 0.2543], ["H", 1.0, 0.3333, 0.2543], ["Si", 0.4508, 0.3557, 0.8447], ["B", 0.9068, 0.3234, 0.8446], ["N", 0.6189, 0.7469, 0.8275], ["O", 0.5675, 0.3882, 0.7244], ["O", 0.1192, 0.8474, 0.78], ["N", 0.9674, 0.324, 0.7213], ["N", 0.7426, 0.015, 0.8092], ["Si", 0.3072, 0.3896, 0.8924], ["O", 0.3103, 0.2059, 0.7165], ["N", 0.6717, 0.6696, 0.9132], ["Si", 0.3404, 0.107, 0.6952], ["B", 0.4061, 0.3801, 0.7897], ["Si", 0.7886, 0.2764, 0.9468], ["Si", 0.8051, 0.7967, 0.7465], ["Si", 0.2179, 0.5712, 0.6667], ["O", 0.5731, 0.0984, 0.8245], ["B", 0.8349, 0.6505, 0.8654], ["Si", 0.1417, 0.7156, 0.7845], ["B", 0.1165, 0.8569, 0.6873], ["N", 0.5461, 0.9172, 0.8481], ["N", 0.7593, 0.8733, 0.772], ["N", 0.8223, 0.7075, 0.9614], ["N", 0.6855, 0.7625, 0.7199], ["Si", 0.0687, 0.9314, 0.8003], ["B", 0.7466, 0.9983, 0.947], ["O", 0.9037, 0.884, 0.918], ["O", 0.2473, 0.1366, 0.6298], ["Si", 0.3456, 0.516, 0.9505], ["O", 0.4194, 0.0733, 0.9166], ["O", 0.8477, 0.7742, 0.875], ["O", 0.7959, 0.0197, 0.9185], ["Si", 0.97, 0.847, 0.9477], ["O", 0.3181, 0.6355, 0.9624], ["Si", 0.4298, 0.766, 0.7634], ["O", 0.2418, 0.8208, 0.9025], ["Si", 0.3103, 0.8177, 0.7069], ["B", 0.7188, 0.4107, 0.8568], ["O", 0.9855, 0.3691, 0.8204], ["Si", 0.8841, 0.5587, 0.7574], ["O", 0.1716, 0.0049, 0.8941], ["Si", 0.1186, 0.0641, 0.6517], ["Si", 0.8786, 0.3789, 0.6424], ["N", 0.882, 0.2306, 0.6324], ["Si", 0.7194, 0.0041, 0.7722], ["N", 0.1493, 0.7979, 0.7125], ["N", 0.2137, 0.5021, 0.6999], ["Si", 0.6855, 0.4946, 0.6445], ["O", 0.1708, 0.3676, 0.6279], ["N", 0.3753, 0.6605, 0.6347], ["O", 0.5925, 0.3422, 0.8443], ["Si", 0.956, 0.5091, 0.8214], ["N", 0.9974, 0.7273, 0.6765], ["O", 0.0487, 0.1685, 0.7414], ["Si", 0.6731, 0.7049, 0.9487], ["Si", 0.7632, 0.8615, 0.808], ["N", 0.0011, 0.5429, 0.6302], ["B", 0.3345, 0.5784, 0.7185], ["Si", 0.6751, 0.8639, 0.6936], ["O", 0.0809, 0.1786, 0.6665], ["B", 0.1339, 0.7465, 0.9204], ["O", 0.6969, 0.4783, 0.6781], ["N", 0.9125, 0.2383, 0.8682], ["N", 0.551, 0.5242, 0.6336], ["N", 0.0299, 0.4097, 0.6693], ["B", 0.4792, 0.0058, 0.8452], ["B", 0.3808, 0.7961, 0.6461], ["O", 0.8096, 0.9353, 0.6726], ["O", 0.3415, 0.506, 0.917], ["O", 0.5517, 0.3906, 0.9241], ["O", 0.4376, 0.9857, 0.9617], ["O", 0.1683, 0.972, 0.8274], ["O", 0.9112, 0.5699, 0.7191], ["O", 0.8088, 0.6574, 0.7539], ["N", 0.7841, 0.276, 0.9119], ["O", 0.7892, 0.3857, 0.7546], ["B", 0.2824, 0.0735, 0.8418], ["N", 0.0249, 0.1161, 0.8936], ["B", 0.5711, 0.0659, 0.7038], ["O", 0.9145, 0.6598, 0.8428], ["O", 0.0303, 0.9941, 0.9637], ["N", 0.6829, 0.8587, 0.959], ["O", 0.4726, 0.6537, 0.7768], ["N", 0.4556, 0.4528, 0.8145], ["B", 0.0649, 0.406, 0.7004], ["O", 0.1185, 0.8206, 0.6273], ["O", 0.1654, 0.3557, 0.8751], ["O", 0.2528, 0.3652, 0.9651], ["B", 0.4194, 0.073, 0.9451], ["N", 0.2974, 0.7497, 0.6718], ["O", 0.9613, 0.9253, 0.7374], ["N", 0.3742, 0.6629, 0.8303], ["N", 0.3066, 0.2068, 0.8446], ["O", 0.2684, 0.2417, 0.9074], ["N", 0.4327, 0.5252, 0.7202], ["Si", 0.6082, 0.3322, 0.6967], ["N", 0.9586, 0.9635, 0.6327], ["B", 0.5107, 0.7813, 0.8386], ["O", 0.5189, 0.5704, 0.962], ["N", 0.55, 0.7021, 0.6799], ["Si", 0.4765, 0.6163, 0.8104], ["B", 0.0301, 0.0466, 0.7532], ["Si", 0.6019, 0.5029, 0.8974], ["B", 0.9537, 0.2092, 0.7389], ["B", 0.558, 0.6453, 0.7085], ["N", 0.9473, 0.4168, 0.9602], ["O", 0.4115, 0.1929, 0.9573], ["B", 0.8241, 0.9077, 0.6454], ["N", 0.4183, 0.0019, 0.7049], ["O", 0.6851, 0.8163, 0.6309], ["N", 0.8766, 0.5734, 0.7972], ["N", 0.6693, 0.22, 0.7071], ["O", 0.4448, 0.9188, 0.6325], ["Si", 0.7991, 0.2772, 0.7333], ["N", 0.7392, 0.5197, 0.8777], ["B", 0.7976, 0.7698, 0.9006], ["O", 0.0528, 0.6037, 0.7604], ["N", 0.1814, 0.9984, 0.6782], ["N", 0.1264, 0.6433, 0.8183], ["Si", 0.3067, 0.98, 0.8917], ["B", 0.0381, 0.238, 0.8783], ["Si", 0.9952, 0.6869, 0.6424], ["B", 0.5505, 0.31, 0.9455], ["N", 0.7158, 0.3632, 0.6329], ["Si", 0.0405, 0.2781, 0.6487], ["N", 0.8356, 0.4, 0.8474], ["N", 0.6642, 0.3132, 0.9598], ["N", 0.3661, 0.0132, 0.858], ["N", 0.3637, 0.3332, 0.765], ["N", 0.3102, 0.7549, 0.7868], ["B", 0.639, 0.0181, 0.8265], ["O", 0.6265, 0.9771, 0.6999], ["O", 0.8288, 0.6454, 0.6312], ["B", 0.8408, 0.2527, 0.8906], ["N", 0.8121, 0.1454, 0.7509], ["B", 0.2713, 0.6815, 0.8147], ["O", 0.0997, 0.822, 0.9414], ["B", 0.8836, 0.6821, 0.8147], ["B", 0.0091, 0.6767, 0.7051], ["Si", 0.4117, 0.3617, 0.7318], ["O", 0.0759, 0.0547, 0.7803], ["B", 0.161, 0.1201, 0.8976], ["N", 0.8965, 0.8206, 0.8104], ["B", 0.0025, 0.5121, 0.939], ["Si", 0.5353, 0.6624, 0.6457], ["N", 0.7736, 0.1245, 0.9616], ["N", 0.0566, 0.603, 0.9193], ["B", 0.9096, 0.0186, 0.9093], ["N", 0.4623, 0.4528, 0.8752], ["O", 0.5553, 0.9296, 0.7624], ["O", 0.4721, 0.2299, 0.6771], ["N", 0.3646, 0.7183, 0.7285]]}, "definitions": "The barrier for holes is the channel's valence edge less the insulator's, and that for electrons is the insulator's conduction edge less the channel's. By our own rule, the glass's valence edge passes over one filled level for every 20 anions, which in oxides usually puts it 0.2 to 0.7 eV under the highest, and with nitrogen can put it further. Its conduction edge passes over up to as many empty levels that are spread over fewer than ten atoms.", "notes_on_the_results": {"why_null": "Most of this design's stacks have no gap, so charge can cross their interfaces and pin the line-up. The mean barriers are left null, as are those of each stack with no gap."}, "run_times": ["r²SCAN and HSE06 on the channel's crystal (4 atoms): 11 s on 16 vCPUs (Intel Xeon).", "melt, quench and vibrations of the glass with PET-MAD, 6 runs (134 atoms): 2,692 to 3,942 s each on 4 vCPUs (AMD EPYC).", "r²SCAN relaxation of the glass in the DFT code, 6 runs (134 atoms): 124 to 502 s each on 16 vCPUs (AMD EPYC, Intel Xeon).", "levels of the glass in the DFT code, once with HSE06 and twice with dielectric-dependent PBE0, 6 runs (134 atoms): 276 to 557 s each on 16 vCPUs (AMD EPYC, Intel Xeon).", "melt and quench of the insulator on the channel with PET-MAD, 10 runs (319 atoms): 770 to 2,719 s each on 16 vCPUs (AMD EPYC, Intel Xeon).", "r²SCAN relaxation of the stack in the DFT code, 10 runs (409 atoms): 427 to 879 s each on 16 vCPUs (Intel Xeon)."]}